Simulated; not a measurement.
{"formula": "SrCa2Pd3Pt6", "space_group": "R-3m", "property": "electric field gradients and quadrupole couplings", "method": {"name": "r²SCAN", "program": "our DFT code", "known_error": "These runs use's own PAW data, which differ from the ground state's."}, "notes": ["The gradients are for atoms at rest. Vzz is the tensor's principal value of largest size. A coupling is the size of eQVzz/h, for the isotope's tabulated quadrupole moment Q (Stone, IAEA, INDC(NDS)-0833, 2021). A site's number counts its element's sites in the structure's order.", "Spin–orbit coupling is left out, which can move the gradients at and beside Pt. In our tests it moved some heavy elements' by next to nothing, and Bi's in Bi₂Se₃ by over half.", "We haven't compared a gradient at Pt with measurement, so the known error doesn't cover it."], "caution": "Some of these results are doubtful; see the notes after them.", "values": {"sites": {"Sr": {"Vzz_1e21_V_per_m2": 5.42, "asymmetry": 0.0, "isotope": "87Sr", "quadrupole_coupling_size_MHz": 40.0, "highest_NQR_line_MHz": 6.66}, "Ca": {"Vzz_1e21_V_per_m2": 0.28, "asymmetry": 0.0, "isotope": "43Ca", "quadrupole_coupling_size_MHz": 0.28, "highest_NQR_line_MHz": 0.06}, "Pd1": {"Vzz_1e21_V_per_m2": -7.75, "asymmetry": 0.0, "isotope": "105Pd", "quadrupole_coupling_size_MHz": 124, "highest_NQR_line_MHz": 37.1}, "Pd2": {"Vzz_1e21_V_per_m2": -5.98, "asymmetry": 0.0, "isotope": "105Pd", "quadrupole_coupling_size_MHz": 95.5, "highest_NQR_line_MHz": 28.7}, "Pt": {"Vzz_1e21_V_per_m2": -19.6, "asymmetry": 0.62, "Vzz_axis": "at 32° to its shortest bond (to Pt)"}}}, "structure": {"cell": {"a": 5.395, "c": 26.495}, "sites": [["Sr", "3a", 0, 0, 0], ["Ca", "6c", 0, 0, 0.141], ["Pd", "3b", 0, 0, 0.5], ["Pd", "6c", 0, 0, 0.3323], ["Pt", "18h", 0.1653, 0.8347, 0.2482]], "relaxed_in": "r²SCAN", "starting_structure": "a calculated one from the Open Quantum Materials Database"}, "ground_state": {"method": "r²SCAN", "program": "our DFT code", "energy_above_hull_meV_per_atom": 5, "magnetic_order": "none"}, "notes_on_the_results": {"notes": ["At Pt, a coarser mesh of k-points changes the gradient by 8%.", "By Löwdin's projections in our DFT code, Pt's d orbitals hold 9.02 electrons, and dxy + dx²−y² − (dxz + dyz)/2 − dz² is +0.19, with z along the axis of Vzz. These counts move charge from anions to cations, so they compare only between sites with like neighbours, and to about 0.03 electron. A positive imbalance makes Vzz more positive, but uneven p orbitals, which aren't counted, often outweigh it.", "The gradient at Pd1, Pd2 and Pt is what is left of large parts that cancel. In our repeats of gradients over 0.3 × 10²¹ V/m² that passed our other checks, our DFT code's and VASP's sizes differed by over a quarter at 3 of 36 sites of Pd.", "At Sr, Ca, Pd1 and Pd2, a coarser mesh of k-points may change the gradient by up to a quarter, or by 0.04 × 10²¹ V/m² where it is small."]}, "run_times": {"this_property": ["Our DFT code, r²SCAN single point with electric field gradients (12 atoms, 864 k-points): 84 s on 4 vCPUs (Intel Xeon).", "Our DFT code, r²SCAN single point with electric field gradients on a coarser k-mesh as a check (12 atoms, 500 k-points): 20 s on 4 vCPUs (Intel Xeon).", "Our DFT code, r²SCAN single point (12 atoms, 500 k-points): 41 s on 4 vCPUs (AMD EPYC).", "Together these used 9.7 vCPU-minutes."]}}